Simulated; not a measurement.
{"formula": "CuRuO4", "space_group": "P2_1/c", "property": "relaxed structure and formation energy", "method": {"name": "r²SCAN+U (U = 3 eV on Cu)", "program": "dft", "known_error": "On oxides, oxysalts and halides of mono- and divalent Cu in our tests, each left out of the fit of its elements' energies, it missed measured formation enthalpies by 0.02 eV per atom on average. Its competing phases and elements may have used any of our builds. Put on one zero, their energies agreed within 0.13 meV per atom in nine of ten, but about one magnetic run in fifty ended in another state."}, "notes": ["A learned potential took the relaxation's first steps, and DFT finished it. No distortion of lower symmetry was looked for, except any that an order of spins or orbitals brings, so the crystal may be unstable against one.", "The hull is built from a list of measured and predicted phases of these elements, in the same method. Most of those were relaxed by a learned potential and then loosely by DFT, which in a few left the potential's cell as it was.", "The energies of the metals with a U, and of O₂, F₂ and Cl₂, each have a shift that is fitted to measured formation enthalpies.", "The states at the Fermi level are averaged over about 0.1 eV.", "A label such as O1 counts that element's sites, in the structure's order.", "The formation energy is relative to Cu's fitted energy, hcp Ru and O₂'s fitted energy.", "The calculation leaves out spin–orbit coupling, which is strong on Ru, and can change or remove the moments, and with them the order and any gap.", "r²SCAN+U can choose the wrong magnetic order, or give one to a crystal that really has none."], "caution": "Some of these results are doubtful; see the notes after them.", "values": {"formation_energy_eV_per_atom": -0.888, "energy_above_hull_meV_per_atom": 46, "band_gap_eV": 0.0, "states_at_fermi_level_per_eV_per_atom": 0.23, "unenhanced_sommerfeld_coefficient_mJ_per_K2_per_mol_of_atoms": 0.55, "density_g_per_cm3": 6.09, "volume_Å3_per_atom": 10.4, "magnetic_order": "ferrimagnetic", "kind_of_order_is_decided_in_this_method": false, "net_moment_μB_per_formula_unit": 0.69, "dimensions_of_bonding": 3, "is_polar": false, "nearest_neighbours_Å": {"Ru–O": 1.83, "Cu–O": 1.87}, "neighbours": {"Cu": "6 O (2 at 1.87, 2 at 2.05 and 2 at 2.26 Å) [CuO₆ octahedron, uneven bonds, angles 72 to 108°]", "Ru": "6 O (2 at 1.83, 2 at 1.93 and 2 at 1.96 Å) [RuO₆ octahedron, angles 84 to 96°]", "O1": "1 Ru at 1.83 Å and 2 Cu at 1.87 and 2.26 Å", "O2": "2 Ru at 1.93 and 1.96 Å and 1 Cu at 2.05 Å"}, "shortest_distances_of_other_pairs_Å": {"Cu–Ru": 3.15, "Cu–Cu": 3.56, "Ru–Ru": 3.56}, "lowest_mixture_of_other_formulas": [{"formula": "Ru2O5", "space_group": "C2/c", "share_of_atoms": 0.583, "formation_energy_eV_per_atom": -1.136, "structure_is_from": "Alexandria"}, {"formula": "CuO", "space_group": "C2/c", "share_of_atoms": 0.333, "formation_energy_eV_per_atom": -0.813, "structure_is_from": "the Materials Project"}, {"formula": "O2", "share_of_atoms": 0.083}], "energy_above_that_mixture_meV_per_atom": 46}, "structure": {"cell": {"a": 5.317, "b": 4.486, "c": 5.532, "beta": 109.03}, "sites": [["Cu", "2a", 0, 0, 0], ["Ru", "2d", 0.5, 0, 0.5], ["O", "4e", 0.1816, 0.1974, 0.3943], ["O", "4e", 0.3503, 0.7171, 0.6776]], "relaxed_in": "r²SCAN+U (U = 3 eV on Cu)", "before_relaxation": {"source": "a calculated one from the Alexandria database", "space_group": "P2_1/c", "cell": {"a": 5.425, "b": 4.451, "c": 5.584, "beta": 110.62}, "sites": [["Cu", "2a", 0, 0, 0], ["Ru", "2d", 0.5, 0, 0.5], ["O", "4e", 0.1737, 0.2053, 0.3717], ["O", "4e", 0.3471, 0.7264, 0.677]]}}, "notes_on_the_results": {"notes": ["Through its 6 O, Cu shares edges with 2 Ru, and corners with 4 Cu (Cu–O–Cu 119°) and 4 Ru. Through its 6 O, Ru shares edges with 2 Cu, and corners with 4 Cu and 4 Ru (Ru–O–Ru 133°).", "Another structure of this formula, one from Alexandria in space group Pnc2, lies 8 meV per atom above the crystal.", "The magnetic order is undecided, since the lowest states are too close to rank with confidence.", "Occupations of the d shells' natural orbitals, out of 1 for each spin, with U = 3 eV on Cu: Cu, majority 1.00, 0.99, 0.98 × 2, 0.94 and minority 1.00, 0.99 × 2, 0.98, 0.42.", "The electrons with a U may settle in several states, and this is the lowest that a search found in this cell.", "Its electrons could fill whole bands, but these overlap the next by at least 1.01 eV.", "The crystal comes out as a metal with its U, which suits insulators: a U favours moments, and an order of charges or orbitals that would open a gap can be missed."]}, "run_times": {"relaxation_and_ground_state": ["The learned potential PET-MAD, first guess at the structure, which DFT may not use (12 atoms): 22 s on 4 vCPUs (AMD EPYC).", "r²SCAN+U single point, 5 runs (12 atoms): from 8 s (48 k-points, spin-polarised, light settings) to 22 s (240 k-points, light settings) on 4 vCPUs (AMD EPYC), summing to 77 s.", "r²SCAN+U single point, 24 runs (spin-polarised): from 8 s (12 atoms, 240 k-points, light settings) to 51 s (24 atoms, 120 k-points, light settings) on 16 vCPUs (AMD EPYC), summing to 8.8 min.", "r²SCAN+U search for the lowest filling of the orbitals, 2 runs (12 atoms, 24 k-points, spin-polarised, light settings): 14 to 45 s each on 4 vCPUs (AMD EPYC).", "r²SCAN+U relaxation, 2 runs (12 atoms, 336 k-points, spin-polarised, 8 steps): 31 to 51 s each on 16 vCPUs (AMD EPYC).", "r²SCAN+U single point, 3 runs (spin-polarised, light settings): from 28 s (12 atoms, 240 k-points) to 3.8 min (24 atoms, 120 k-points) on 16 vCPUs (AMD EPYC), summing to 7.5 min.", "r²SCAN+U single point with band energies (12 atoms, 720 k-points, bands at 510 k-points, spin-polarised): 46 s on 16 vCPUs (AMD EPYC).", "Together these used 5.1 vCPU-hours."]}}